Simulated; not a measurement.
{"formula": "LaY3Cu4", "space_group": "P4/mmm", "property": "Bader charges", "method": {"name": "r²SCAN, with Bader's analysis of the density", "program": "our DFT code", "known_error": "In our tests on over 100 crystals, our DFT code's and VASP's mean charges of an element differed by 0.01 e in the median, and by about 0.3 e at most, in perchlorates, where our DFT code's match a calculation with all the electrons."}, "notes": ["A Bader charge is not an oxidation state: in a salt it's usually smaller, and in an alloy it also counts how the atoms share the space.", "Our own script averages the atoms' charges, and gives any maximum of the density on a bond between two like atoms of a non-metal or metalloid to those atoms.", "Electrons between the atoms, as in an electride, count as an atom's unless the density has a maximum there."], "values": {"mean_charges_e": {"La": 1.16, "Y": 1.5, "Cu": -1.42}, "mean_basin_volumes_Å3": {"La": 23.3, "Y": 17.0, "Cu": 24.7}}, "structure": {"cell": {"a": 4.965, "c": 7.016}, "sites": [["La", "1a", 0, 0, 0], ["Y", "1b", 0, 0, 0.5], ["Y", "1c", 0.5, 0.5, 0], ["Y", "1d", 0.5, 0.5, 0.5], ["Cu", "4i", 0, 0.5, 0.2644]], "relaxed_in": "r²SCAN", "starting_structure": "a calculated one from the Alexandria database"}, "ground_state": {"method": "r²SCAN", "program": "our DFT code", "energy_above_hull_meV_per_atom": 41, "magnetic_order": "none"}, "run_times": {"this_property": ["Our DFT code, r²SCAN single point with Bader charges (8 atoms, 490 k-points): 20 s on 4 vCPUs (AMD EPYC)."]}}